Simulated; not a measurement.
{"title": "A matched pair for the selective deposition of Ru: Ru(tmm)(CO)₃, with EtI as the inhibitor, on Cu(111) and on SiOCH", "precursor": "Ru(tmm)(CO)₃ [tricarbonyl(trimethylenemethane)ruthenium]", "inhibitor": "EtI [iodoethane]", "co-reactant": "H₂ [hydrogen]", "series": ["Selective deposition: Ru(tmm)(CO)₃ [tricarbonyl(trimethylenemethane)ruthenium], after each inhibitor, on two surfaces. The first is bare Cu(111), and the second is methylated amorphous SiO₂ (a model of SiOCH), with 2.8 Si–CH₃ and 1.4 OH per nm²"], "method": "Plane-wave PAW DFT, on periodic slabs. Learned potentials quenched any glass and proposed the poses and paths, and r²SCAN+rVV10 refined the lowest, so it gives the structures, bond lengths and charges. The other functionals' energies are single points on those structures, with hybrids only where the slab has a gap. A lower pose or path may exist, and only a few sorts of first reaction were searched. On a layer those were up to three sorts at what is left of the surface, and one attack on the inhibitor.", "known_errors": "Such calculations failed our test of whether they predict a measured selectivity. A kinetic rule, which we fixed beforehand, turned their energies into a call of growth on one surface, on the other, or with no selectivity. It was right for 22 of 50 published cases (44%), where always saying “no selectivity” is right for 25. Of the 25 selective cases it got 6 and had 3 backwards, and it called 9 of the other 25 selective. Where all the functionals agreed it was right for 19 of 38. On 24 further cases it got 11, as does that same guess. This tests the slabs, the energies and that rule together, and says nothing of any one energy's accuracy. The simpler comparisons of rates that are given here weren't tested themselves, and neither they nor the methods' agreement should be read as a forecast of whether or where a film grows. Each surface is one small, ideal patch, which is taken to stay as it is. A rate is that of the most reactive site that was found, however scarce, so a face with few such sites can seem as reactive as one with many. Steps, grain boundaries, dirt, later reactions, the precursor's decomposition in the gas and the growth of nuclei are left out, so a ratio of first steps' rates isn't a film's selectivity. This method's transition states missed our check against measurements: r²SCAN+rVV10 put 18 of 19, mostly of small molecules on silicon and metals, lower against the gas than experiments do, and was off by 0.38 eV on average (76% of their mean size, or 3.7 decades in a rate at 250 °C), and rev-vdW-DF2 by 0.30 eV (59%). A second check judged r²SCAN+rVV10's mean errors by pass marks that we fixed beforehand. Its measurements are mostly of small molecules, and its desorptions mostly of weakly bound ones, near 200 K. The 55 free-energy barriers to desorption from metals were 22% off, mostly too high, which passes, but is no better than guessing one value for all (rev-vdW-DF2 was 30% off, mostly too low, and misses). Without Au and Ag r²SCAN+rVV10's error is 32%, which would miss. The 31 on bare oxides and graphite were 18% off, which passes (rev-vdW-DF2 was 29% off, and misses). The 20 prefactors of desorption were 1.5 decades off, mostly too high, which only just passes, but is no better than guessing one value for all. The 16 free-energy barriers to a first reaction on metals were 26% off, mostly too low, which misses (rev-vdW-DF2 was 26% off, mostly too low, and misses). The 14 free-energy barriers to a layer's decomposition on metals were 51% off, mostly too high, which misses, and is no better than guessing one value for all (rev-vdW-DF2 was 50% off, and misses). The worst was four times too high, in a perfect layer that left its fragments no free site, and 3 more layers gave no value. The 10 chances that a precursor reacts at a collision were 4.2 decades off, too high in 8, which misses, and is no better than guessing one value for all (rev-vdW-DF2 was 4.0 decades off, too high in 8, and misses). About half of those references are our estimates from the dose that saturates a face, whereas the calculation is for its best site. The 12 chances that H₂ or CH₄ reacts at a collision with a metal were 1.6 decades off, too high in 12, which passes (rev-vdW-DF2 was 1.0 decades off, too high in 10, and passes). The 43 full layers' densities were 27% off, which misses. On metals the outcome was right for 42 of 43 molecules that react on heating, and 18 of 27 that leave whole, which misses. Another 5 of its slowest cases hadn't ended. No rate was checked for a precursor of Mo, Ru or Hf, on a native oxide, or for any precursor on a layer. The SiOCH slab may not be in its lowest form. ", "definitions": "Energies are electronic ones, in eV, with no zero-point term. A binding energy, a top and a reaction energy count from the surface and the molecule apart, and are negative where they lie lower. A reaction's top is its highest saddle, or what stands in for one, and its products may lie higher still. Its barrier is that top above the whole molecule's bound state, as it's given. No barrier was searched between that state and the gas or a path's start, so the desorption barrier is taken as the binding's size. A reaction's values are those of the site where its path was followed, and its product may lie lower at another. A table of the fastest reaction's rates takes each method's own fastest at each temperature. But on a layer each reaction's way in from the gas was followed too, and gives the top where it's the harder step. A layer's loss counts from the intact layer, with any co-reactant apart. It's that of one of the better-held molecules, so a weaker one may go sooner, and the last ones later. A method that has no value for it is given r²SCAN+rVV10's in the fates. Those and the uptakes are a freshly dosed layer's, before any co-reactant. A star marks what is bound to the surface, and ·H a molecule or ligand that has taken up a hydrogen.", "rates": {"about": "Rates are by transition-state theory, from each named method's energies on r²SCAN+rVV10's structures, with a value for each temperature. The spread is the range of the methods' logarithms. rev-vdW-DF2 and optB88-vdW are close kin, so their agreement shows little. Gases are ideal, with their translation, rigid rotation, symmetry number and spin. Calculated vibrations are r²SCAN+rVV10's harmonic ones, of the whole molecule and of the surface's light atoms that it engages. A small imaginary one counts as real, and any under 50 cm⁻¹ is raised to that. Estimated vibrations come from a rule of ours, which turns a gas's rigid motions into soft vibrations and is fitted to calculated ones, so their prefactors are only typical ones. On 919 calculated states, most of them outside that fit, it misses the free energy's thermal part by 12% on average (about 13-fold in a rate at 280 °C), and by far more with bulky ligands, so it's shifted to match a like calculated state where there is one. For a bulky precursor that is bonded or reacting on an insulator's layer, that shift instead comes from fits of ours to how tightly its structure is held, made on about 4,000 calculated states. With each face left out in turn, they miss those states' thermal part by 5% on average (about threefold in a rate at 250 °C). They're less sure in the most crowded states, and at a top that is no saddle. On a conductor's layer the same fits are used, and are less sure, since they were made on insulators. They're corrected there by half of their mean miss on the clean face, for that precursor or else for others. Every site is taken to cover 0.2 nm², to match the calculated one, to ignore its neighbours and to trap each molecule that strikes it while it's empty. Desorption follows from that by detailed balance. “At once” marks a constant over kT/h, about 10¹³ s⁻¹, where this theory fails and no spread is given. A reaction's rate is how fast an unreacted site is converted for good, if that were its only reaction. A product can fall back until its by-product leaves, or until a further step uses it up, which is assumed to take a second. Only the time that a site spends unreacted is counted, unless a reaction's note says otherwise, so a rate can exceed that step's. A layer's group that leaves as a molecule counts as lost only once it's in the gas. An H atom that splits off an arriving molecule on a metal is assumed not to return. The rate includes the wait for a molecule, so it can't exceed the collisions, and methods that all reach that limit may still differ on the barrier. Tunnelling, other conformers and a weakly bound molecule's free gliding are left out, so the spread isn't the whole error. These are single steps on an ideal face, and not rates of growth.", "celsius": [150, 250, 350], "pressures_Pa": {"precursor": 10, "inhibitor": 100, "co-reactant": 100}}, "surfaces": {"Cu(111)": {"is": "bare Cu(111)", "work_function_eV": {"r²SCAN+rVV10": 4.93}}, "SiOCH": {"is": "methylated amorphous SiO₂ (a model of SiOCH), with 2.8 Si–CH₃ and 1.4 OH per nm²", "note": "This is one patch of 1.5 nm² of one glass, whose sites differ from each other and from other patches'. It has strained small rings, and hollows about 5 Å deep. Its methyls are all on top, where a real low-k film also has them inside, and often pores.", "slab's_band_edges_from_the_vacuum_eV": {"r²SCAN+rVV10": {"highest_filled": -7.73, "lowest_empty": -1.43}, "HSE06-D3(BJ)": {"highest_filled": -8.57, "lowest_empty": -1.24}}}}, "precursor_on_the_clean_surfaces": {"Cu(111)": {"cell": "0.88 nm², 64 atoms before the gas, 4×4 k-points and 540 eV", "doubts": ["Some of these results are doubtful; see the notes after them."], "whole_molecule": {"held_by": "3 bonds between its C and the face's Cu and 3 bonds between its Ru and the face's Cu", "shortest_distances_Å": {"its C to the face's Cu": 1.97, "its Ru to the face's Cu": 2.8}, "its_most_stretched_bond": "Ru–C, by 7%", "bader_charge_of_the_bound_molecule_e": -0.49, "binding_energy_eV": {"r²SCAN+rVV10": -0.74, "rev-vdW-DF2": -0.19, "optB88-vdW": -0.2, "spread": "0.55 eV (74%)"}, "vibrations": "calculated", "desorption": {"log10_prefactor_per_second_at_250_C": 18.4, "log10_rate_constant_per_second": {"r²SCAN+rVV10": [10.4, 11.9, 12.9], "rev-vdW-DF2": ["at once", "at once", "at once"], "optB88-vdW": ["at once", "at once", "at once"]}}}, "fastest_reaction_by_r²SCAN+rVV10_at_250_C": {"equation": "Ru(tmm)(CO)₃ → Ru(tmm)(CO)₂* + CO*", "doubts": ["Its top is the highest structure on the lowest way through all that DFT's search calculated, and may be no true saddle.", "Some of these results are doubtful; see the notes after them."], "sort": "scission of its Ru–CO bond", "lengths_at_its_top_Å": {"Ru–C, parting": 2.1}, "bader_charge_of_the_gas's_atoms_at_its_end_e": -0.65, "reaction_energy_eV": {"r²SCAN+rVV10": -1.67, "rev-vdW-DF2": -1.08, "optB88-vdW": -1.12, "spread": "0.59 eV (35%)"}, "vibrations": "calculated", "log10_prefactor_per_second_at_250_C": 13.4, "notes_on_the_results": {"doubts": ["An approximate top stands in for its transition state, so its rate is rough. By r²SCAN+rVV10 at 250 °C its product mostly falls back, so its rate rests on the assumed further step, and would be higher if that is quicker, as when its parts move apart on the metal or one of them desorbs."]}}, "other_reactions": [{"equation": "Ru(tmm)(CO)₃ → Ru(CO)₃* + tmm*", "doubts": ["Some of these results are doubtful; see the notes after them."], "r²SCAN+rVV10": {"reaction_energy_eV": -1.66}, "notes_on_the_results": {"doubts": ["At 250 °C its product mostly falls back.", "One of its bonds parts where no saddle was located, so its saddle is that of another stage.", "Its saddle is very loose, or another motion's.", "On its path the molecule comes near its periodic image, so the values include that contact."]}}, {"equation": "Ru(tmm)(CO)₃ → C₇H₅O₃Ru* + H*, by C–H scission", "r²SCAN+rVV10": {"reaction_energy_eV": -0.54}}], "notes_on_the_results": {"doubts": ["The lowest pose, at -1.38 eV in r²SCAN+rVV10, has one of the molecule's own bonds open. It isn't taken as the bound molecule, as a reaction's path opens such a bond on its way. That can be easy, and a molecule that settles in that pose is held more firmly, and may face higher barriers, than is given."]}}, "SiOCH": {"cell": "1.45 nm², 109 atoms before the gas, 1×1 k-points and 540 eV", "whole_molecule": {"held_by": "1 hydrogen bond between its O and the face's H", "shortest_distances_Å": {"its O to the face's H": 2.1}, "bader_charge_of_the_bound_molecule_e": 0.0, "binding_energy_eV": {"r²SCAN+rVV10": -0.62, "rev-vdW-DF2": -0.55, "optB88-vdW": -0.78, "HSE06-D3(BJ)": -0.7, "ωB97M-V": -0.64, "spread": "0.23 eV (37%)"}, "vibrations": "calculated", "desorption": {"log10_prefactor_per_second_at_250_C": 17.4, "log10_rate_constant_per_second": {"r²SCAN+rVV10": [11.4, 12.6, "at once"], "rev-vdW-DF2": [12.3, "at once", "at once"], "optB88-vdW": [9.5, 11.0, 12.0], "HSE06-D3(BJ)": [10.5, 11.8, 12.7], "ωB97M-V": [11.2, 12.4, "at once"], "spread": [2.8, null, null]}}}, "fastest_reaction_by_r²SCAN+rVV10_at_250_C": {"equation": "O–H* + Ru(tmm)(CO)₃ → O–Ru(CO)₃(tmm·H)*", "doubts": ["Some of these results are doubtful; see the notes after them."], "sort": "addition of the face's O–H to its tmm ligand and its Ru", "lengths_at_its_top_Å": {"O–H, parting": 0.99, "H–C, forming": 1.87, "Ru–O, forming": 2.7}, "bader_charge_of_the_gas's_atoms_at_its_end_e": 0.73, "reaction_energy_eV": {"r²SCAN+rVV10": -0.94, "rev-vdW-DF2": -0.77, "optB88-vdW": -1.09, "HSE06-D3(BJ)": -0.95, "ωB97M-V": -1.05, "spread": "0.32 eV (34%)"}, "vibrations": "calculated", "log10_prefactor_per_second_at_250_C": 13.0, "notes_on_the_results": {"doubts": ["By r²SCAN+rVV10 at 250 °C its product mostly falls back, so its rate rests on the assumed further step, and would be higher if that is quicker.", "Its saddle is very loose, or another motion's.", "Its reaction energy is that of a lower form of the product, to which no way was calculated."]}}, "other_reactions": [{"equation": "Ru(tmm)(CO)₃ → Ru(tmm)(CO)₂* + CO", "r²SCAN+rVV10": {"reaction_energy_with_the_by_product_in_the_gas_eV": 1.17}}]}}, "inhibitor_on_the_clean_surfaces": {"Cu(111)": {"cell": "0.88 nm², 64 atoms before the gas, 4×4 k-points and 510 eV", "whole_molecule": {"held_by": "2 bonds between its I and the face's Cu", "shortest_distances_Å": {"its I to the face's Cu": 2.72}, "bader_charge_of_the_bound_molecule_e": 0.09, "binding_energy_eV": {"r²SCAN+rVV10": -0.87, "rev-vdW-DF2": -0.66, "optB88-vdW": -0.7, "spread": "0.21 eV (24%)"}, "vibrations": "calculated", "desorption": {"log10_prefactor_per_second_at_250_C": 16.0, "log10_rate_constant_per_second": {"r²SCAN+rVV10": [6.7, 8.5, 9.7], "rev-vdW-DF2": [9.2, 10.5, 11.4], "optB88-vdW": [8.7, 10.1, 11.1], "spread": [2.5, 2.0, 1.7]}}}, "fastest_reaction_by_r²SCAN+rVV10_at_250_C": {"equation": "EtI → I* + C₂H₅*", "sort": "scission of its C–I bond", "lengths_at_its_top_Å": {"C–I, parting": 2.71}, "bader_charge_of_the_gas's_atoms_at_its_end_e": -0.65, "reaction_energy_eV": {"r²SCAN+rVV10": -1.85, "rev-vdW-DF2": -1.29, "optB88-vdW": -1.28, "spread": "0.57 eV (31%)"}, "vibrations": "calculated"}, "other_reactions": [{"equation": "EtI → C₂H₄I* + H*, by C–H scission", "doubts": ["Some of these results are doubtful; see the notes after them."], "r²SCAN+rVV10": {"reaction_energy_eV": -0.34}, "notes_on_the_results": {"doubts": ["Another proposed path, which might be lower, came to nothing in DFT.", "Its reaction energy is that of a lower form of the product, to which no way was calculated."]}}]}, "SiOCH": {"cell": "1.45 nm², 109 atoms before the gas, 1×1 k-points and 540 eV", "whole_molecule": {"held_by": "1 hydrogen bond between its I and the face's H", "shortest_distances_Å": {"its I to the face's H": 2.67}, "bader_charge_of_the_bound_molecule_e": 0.04, "binding_energy_eV": {"r²SCAN+rVV10": -0.54, "rev-vdW-DF2": -0.53, "optB88-vdW": -0.73, "HSE06-D3(BJ)": -0.7, "ωB97M-V": -0.58, "spread": "0.20 eV (37%)"}, "vibrations": "calculated", "desorption": {"log10_prefactor_per_second_at_250_C": 16.5, "log10_rate_constant_per_second": {"r²SCAN+rVV10": [11.4, 12.4, 13.1], "rev-vdW-DF2": [11.6, 12.5, "at once"], "optB88-vdW": [9.2, 10.6, 11.5], "HSE06-D3(BJ)": [9.6, 10.9, 11.8], "ωB97M-V": [10.9, 12.0, 12.7], "spread": [2.4, 1.9, null]}}}, "fastest_reaction_by_r²SCAN+rVV10_at_250_C": {"equation": "O–H* + EtI → O–C₂H₅* + HI", "sort": "exchange of its I with the face's O–H", "lengths_at_its_top_Å": {"O–H, parting": 1.0, "C–I, parting": 3.28, "H–I, forming": 2.28, "C–O, forming": 2.32}, "reaction_energy_with_the_by_product_in_the_gas_eV": {"r²SCAN+rVV10": 0.25, "rev-vdW-DF2": 0.23, "optB88-vdW": 0.14, "HSE06-D3(BJ)": 0.23, "spread": "0.11 eV (44%)"}, "desorption_barrier_of_the_by_product_eV": {"r²SCAN+rVV10": 0.3, "rev-vdW-DF2": 0.29, "optB88-vdW": 0.34, "HSE06-D3(BJ)": 0.35, "spread": "0.06 eV (20%)"}, "vibrations": "calculated", "log10_prefactor_per_second_at_250_C": 13.0}}}, "inhibitor_layers": {"Cu(111)": {"form": "a layer of C₂H₅ and I from EtI, held by C–Cu bonds (EtI → C₂H₅* + I*)", "molecules_in_the_cell": 4, "molecules_per_nm2": 2.7, "height_Å": 3.8, "bonds_to_the_face_of_its_largest_fragment": {"C–Cu": {"for_each_molecule": 3.0, "mean_Å": 2.26}}, "share_of_the_face_hidden_from_above": 0.83, "widest_opening_from_above_Å": 1.5, "widest_opening_with_one_missing_Å": 5.1, "energy_of_adding_the_first_eV": {"r²SCAN+rVV10": -1.86, "rev-vdW-DF2": -1.28, "optB88-vdW": -1.25, "spread": "0.61 eV (33%)"}, "loss_by_heat": {"equation": "C₂H₅* → C₂H₄ + H*", "reaction_energy_with_the_by_product_in_the_gas_eV": {"r²SCAN+rVV10": 0.95, "rev-vdW-DF2": 0.73, "optB88-vdW": 0.74, "spread": "0.22 eV (23%)"}, "vibrations": "calculated", "log10_rate_per_molecule_per_second": {"r²SCAN+rVV10": [5.0, 6.5, 7.5], "rev-vdW-DF2": [5.1, 6.5, 7.6], "optB88-vdW": [4.5, 6.1, 7.2], "spread": [0.6, 0.4, 0.4]}}, "loss_by_H₂": {"equation": "C₂H₅* + H₂ → C₂H₆ + H*", "reaction_energy_with_the_by_product_in_the_gas_eV": {"r²SCAN+rVV10": -0.98, "rev-vdW-DF2": -0.98, "optB88-vdW": -0.91, "spread": "0.07 eV (7%)"}, "vibrations": "calculated", "log10_rate_per_molecule_per_second": {"r²SCAN+rVV10": [-1.4, -0.4, 0.4], "rev-vdW-DF2": [-3.6, -2.1, -1.1], "optB88-vdW": [-4.8, -3.1, -1.9], "spread": [3.4, 2.7, 2.3]}}}, "SiOCH": {"no_layer": "No layer was built, since by r²SCAN+rVV10 the whole molecule leaves within a second even at 100 °C, and no reaction that was found would leave a lasting product within an hour at 1 kPa and up to 400 °C."}}, "precursor_on_a_full_layer": {"Cu(111)": {"note": "These take the layer as given, though r²SCAN+rVV10 doesn't show it to stay at 150 or 250 or 350 °C.", "not_searched": ["No attack on the inhibitor was searched, since none of the usual sorts suits it and this precursor.", "The clean face's reaction Ru(tmm)(CO)₃ → C₇H₅O₃Ru* + H*, by C–H scission wasn't searched here.", "The products of scission of its Ru–tmm bond didn't keep their bonds as DFT relaxed them."], "whole_molecule": {"held_by": "no bond or hydrogen bond, going by distances", "shortest_distances_Å": {"its O to an inhibitor's I": 3.69}, "height_of_its_Ru_above_the_undisturbed_layer's_highest_heavy_atom_Å": 3.4, "bader_charge_of_the_bound_molecule_e": -0.02, "binding_energy_eV": {"r²SCAN+rVV10": -0.47, "rev-vdW-DF2": -0.36, "optB88-vdW": -0.53, "spread": "0.17 eV (36%)"}, "vibrations": "estimated", "desorption": {"log10_rate_constant_per_second": {"r²SCAN+rVV10": ["at once", "at once", "at once"], "rev-vdW-DF2": ["at once", "at once", "at once"], "optB88-vdW": [12.5, "at once", "at once"]}}}}}, "precursor_on_a_layer_with_one_molecule_missing": {"Cu(111)": {"note": "These take the layer as given, though r²SCAN+rVV10 doesn't show it to stay at 150 or 250 or 350 °C.", "not_searched": ["No further reaction was searched, since in the learned potential the precursor reacts freely with the face itself."], "whole_molecule": {"held_by": "no bond or hydrogen bond, going by distances", "shortest_distances_Å": {"its C to the face's Cu": 3.01}, "height_of_its_Ru_above_the_undisturbed_layer's_highest_heavy_atom_Å": 2.1, "bader_charge_of_the_bound_molecule_e": -0.04, "binding_energy_eV": {"r²SCAN+rVV10": -0.78, "rev-vdW-DF2": -0.62, "optB88-vdW": -0.84, "spread": "0.22 eV (28%)"}, "vibrations": "estimated", "desorption": {"log10_prefactor_per_second_at_250_C": 17.6, "log10_rate_constant_per_second": {"r²SCAN+rVV10": [9.6, 11.1, 12.1], "rev-vdW-DF2": [11.5, 12.6, "at once"], "optB88-vdW": [8.9, 10.6, 11.7], "spread": [2.6, 2.0, null]}}}, "fastest_reaction_by_r²SCAN+rVV10_at_250_C": {"equation": "Ru(tmm)(CO)₃ → Ru(tmm)(CO)₂* + CO*", "doubts": ["Some of these results are doubtful; see the notes after them."], "sort": "scission of its Ru–CO bond", "lengths_at_its_top_Å": {"Ru–C, parting": 2.45}, "reaction_energy_eV": {"r²SCAN+rVV10": -1.07, "rev-vdW-DF2": -0.6, "optB88-vdW": -0.78, "spread": "0.47 eV (44%)"}, "vibrations": "estimated", "log10_prefactor_per_second_at_250_C": 11.8, "notes_on_the_results": {"doubts": ["By r²SCAN+rVV10 at 250 °C its product mostly falls back, so its rate rests on the assumed further step, and would be higher if that is quicker, as when its parts move apart on the metal or one of them desorbs.", "The search moved inhibitors by up to 2.4 Å across the face, and the energies include that. No barrier to those moves was calculated, so the layer may block more than this shows."]}}}}, "comparison": {"about": "These are calculated steps on ideal slabs, and no forecast of whether or where a film grows, even where the methods agree. A rule that we built on such steps called 22 of 50 published cases of selective deposition rightly (44%), where always saying “no selectivity” gets 25. What follows comes from the same states as the rates above. The precursor's uptake is how often an empty site gains it for at least a second. Where the bound molecule stays that long, every collision is assumed to count, less any that a calculated saddle before that state turns back. Otherwise it's the collisions times the chance of its likeliest reaction that leaves its central atom there. It has a range where a product can fall back or carry that atom off, or where the whole molecule, if it ignored its neighbours, would fill most sites but leaves within a second, as the further step that uses that state up takes a second or no time. Where r²SCAN+rVV10 has a by-product leave within that second, its calculated exit is the further step, and gives no range. By our own criterion the inhibitor stays where a lone molecule takes the layer's form within 100 s at 100 Pa, and then can't return to the gas within a second. A form that loses an H to a metal, or an acidic one to a bare metallic nitride's N or a metal's adsorbed O (whose hop to the metal is assumed), stays instead unless it's over 0.2 eV uphill in free energy, with that H adsorbed or gone as H₂ at 0.1 Pa, and always where we lack the H's energy. The layer is then taken to be complete, unless heat removes one of its molecules, or takes one over the top of a scission on a metal (other than a β hydrogen's), within a second, which may only thin it, and the precursor then has no rate. Nor has it where a form that wouldn't last crosses such a top, or loses one of two fragments other than H, sooner than it returns to the gas. Otherwise, where no form stays the surface is taken to be clean, though a few molecules may still break there, and where only another form does, whose layer wasn't calculated, the precursor has no rate. A layer is full by our own cut-off on what a further molecule gains, and a missing molecule's site is as it was before the inhibitor came. Further bonds, cross-links and reactions of a molecule's leftover ligands are left out, and only a few sorts of loss were searched. A form that has given off a by-product is assumed not to return, though on a hydroxylated oxide it might, by taking a neighbouring OH's proton.", "the_inhibitor's_fate": {"Cu(111)": {"r²SCAN+rVV10": ["thins or decomposes", "thins or decomposes", "thins or decomposes"], "rev-vdW-DF2": ["thins or decomposes", "thins or decomposes", "thins or decomposes"], "optB88-vdW": ["thins or decomposes", "thins or decomposes", "thins or decomposes"]}, "SiOCH": {"r²SCAN+rVV10": ["reacts too slowly to stay", "reacts too slowly to stay", "reacts too slowly to stay"], "rev-vdW-DF2": ["reacts too slowly to stay", "reacts too slowly to stay", "reacts too slowly to stay"], "optB88-vdW": ["reacts too slowly to stay", "reacts too slowly to stay", "reacts too slowly to stay"], "HSE06-D3(BJ)": ["reacts too slowly to stay", "reacts too slowly to stay", "reacts too slowly to stay"]}}, "log10_of_the_precursor's_uptake_on_Cu(111)_over_that_on_SiOCH": {"without the inhibitor": {"r²SCAN+rVV10": [10.9, "8.8 to 10.2", "5.8 to 11.0"], "rev-vdW-DF2": [6.0, "2.7 to 7.3", "0.8 to 8.3"], "optB88-vdW": ["3.1 to 5.0", "0.7 to 5.3", "-1.4 to 6.6"], "spread": [7.8, 8.1, 7.2]}}, "at_250_C": {"the inhibitor": "By r²SCAN+rVV10, on Cu(111) the inhibitor thins or decomposes, and on SiOCH it reacts too slowly to stay. On Cu(111) heat removes a better-held molecule of the layer in about 10^-6 s (C₂H₅* → C₂H₄ + H*, +0.9 eV). What that leaves can differ from the calculated gap. On Cu(111) H₂ removes a better-held molecule of the layer in about 10^0 s (C₂H₅* + H₂ → C₂H₆ + H*, -1.0 eV). What that leaves can differ from the calculated gap.", "without the inhibitor": "By r²SCAN+rVV10, on Cu(111) the precursor is taken up by reacting (Ru(tmm)(CO)₃ → Ru(tmm)(CO)₂* + CO*), at very roughly 10^3 s⁻¹, or at about 10^4 s⁻¹ if the product of another path (Ru(tmm)(CO)₃ → Ru(CO)₃* + tmm*), which can fall back, is used up at once. On Cu(111) the top is approximate, so the rate is rough. On SiOCH the precursor is taken up by reacting (O–H* + Ru(tmm)(CO)₃ → O–Ru(CO)₃(tmm·H)*), at about 10^-6 s⁻¹. On SiOCH that reaction may have an easier way than the one that is given, so the rate may be too low. Its calculated uptake is at least tenfold faster on Cu(111) by r²SCAN+rVV10 and rev-vdW-DF2, but left undecided between the two by optB88-vdW."}}, "run_times": {"about": "Measured hours of all the calculations that this pair draws on, most of which other records share. A card is a GPU.", "programs": ["dft", "dft", "PET-MAD-S 1.6.0", "dft-python", "simple-dftd3 1.7"], "r²SCAN+rVV10": {"core_hours": 1615.35, "card_hours": 0.31}, "rev-vdW-DF2": {"core_hours": 173.13}, "optB88-vdW": {"core_hours": 171.19}, "HSE06-D3(BJ)": {"core_hours": 6.4, "card_hours": 0.05}, "ωB97M-V": {"core_hours": 6.91, "card_hours": 0.1}, "searches, and other runs": {"core_hours": 574.63, "card_hours": 0.17}}}